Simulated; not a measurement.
{"formula": "BaTaNiS3", "space_group": "P2_1/m", "property": "band gap", "method": {"name": "HSE06, without phonons or spin–orbit coupling, but for the values that name the coupling", "program": "dft", "known_error": "In our tests on eight compounds of Cr, Fe, Co or Ni without moments, HSE06's gap was always wider than the measured one, by 0.5 to 2.3 eV, about as much as it lay above plain r²SCAN's."}, "notes": ["HSE06's band edges were sought on its k-mesh, at points where the ground state's bands lie at or near their edges, and where its own levels pointed to a narrower gap. So a place that symmetry doesn't fix is usually taken from those bands, and is only rough.", "The change that spin–orbit coupling makes to the gap is from HSE06 made self-consistent with it.", "Coordinates of k are in the reciprocal axes of the conventional cell."], "structure": {"cell": {"a": 7.035, "b": 9.411, "c": 7.34, "beta": 104.98}, "sites": [["Ba", "2e", 0.0017, 0.25, 0.1393], ["Ba", "2e", 0.9844, 0.25, 0.616], ["Ni", "2e", 0.4262, 0.25, 0.9793], ["Ni", "2e", 0.4356, 0.25, 0.5188], ["Ta", "4f", 0.4998, 0.0038, 0.7822], ["S", "2e", 0.6121, 0.25, 0.2812], ["S", "2e", 0.6346, 0.25, 0.7976], ["S", "4f", 0.2352, 0.058, 0.9334], ["S", "4f", 0.2688, 0.0483, 0.4449]], "relaxed_in": "r²SCAN", "starting_structure": "a calculated one from the Alexandria database"}, "values": {"band_gap_eV": 0.68, "gap_type": "indirect", "valence_top_at": "Γ", "conduction_bottom_at": "near k = (0.24, 0, 0.21)", "least_direct_gap_eV": 0.73, "least_direct_gap_at": "Γ", "band_gap_with_spin_orbit_eV": 0.68, "least_direct_gap_with_spin_orbit_eV": 0.71}, "ground_state": {"method": "r²SCAN", "program": "dft", "energy_above_hull_meV_per_atom": 104, "band_gap_eV": 0.22, "band_gap_with_spin_orbit_eV": 0.21, "magnetic_order": "none"}, "notes_on_the_results": {"notes": ["The coupling changes the ground state's gap by at most a third, and on average narrows its direct gaps by under a third of the least one, so the bands are taken not to be inverted by it.", "The remaining notes are on the crystal's structure and ground state.", "The crystal's relaxation began in space group Cmcm with 12 atoms in the primitive cell, and didn't keep that symmetry."]}, "run_times": {"this_property": ["HSE06 single point with band energies, 4 runs (24 atoms, 45 k-points): from 1.7 min (bands at 7 k-points) to 2.2 min (bands at 12 k-points) on 32 vCPUs (Intel Xeon), summing to 7.8 min.", "HSE06 single point with band energies, 6 runs (24 atoms): from 52 s (12 k-points, bands at 6 k-points) to 5.6 min (12 k-points, bands at 10 k-points) on 16 vCPUs (Intel Xeon), summing to 17 min.", "HSE06 single point (24 atoms, 45 k-points): 8.2 min on 32 vCPUs (Intel Xeon).", "HSE06 single point, 2 runs (24 atoms): 4.0 min (12 k-points) and 5.6 min (20 k-points) on 16 vCPUs (Intel Xeon).", "HSE06+SOC single point with band energies, 2 runs (24 atoms, 20 k-points): 5.5 min (bands at 2 k-points) and 28 min (bands at 5 k-points) on 32 vCPUs (Intel Xeon).", "Together these used 34 vCPU-hours."]}}